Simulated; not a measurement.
{"formula": "BaIn2Se4", "space_group": "Fddd", "property": "surface energy and band edges", "of": {"face": "(0 1 0)", "terminations": ["half a plane of Se, with Se at 0.17 Å and 2 Ba at 0.89 Å beneath it as cut", "half a plane of Se, with In at 0.70 Å beneath it as cut"]}, "method": {"name": "r²SCAN+rVV10 on a slab", "program": "dft"}, "notes": ["The cut leaves half of one plane on each side, and a face that ends in a whole plane can have very different values.", "The cut breaks 6.4 Ba–Se (3.35 to 3.42 Å) and 3.9 In–Se (2.55 to 2.63 Å) bonds per nm², for the two new faces together.", "The slab's two sides differ, so its energy and stress are their means, and any pair of numbers is in the order of the terminations.", "The slab is bare and stoichiometric. A learned potential (PET-OMat) chose its cut.", "The remaining notes are on the crystal's structure and ground state.", "The gap in r²SCAN+rVV10 is typically 20 to 30% too narrow, by our tests."], "caution": "Some of these results are doubtful; see the notes after them.", "values": {"mean_surface_energy_J_per_m2": null, "ionisation_energy_eV": null, "electron_affinity_eV": null}, "structure": {"origin_choice": 2, "cell": {"a": 13.639, "b": 22.529, "c": 22.768}, "sites": [["Ba", "8a", 0.125, 0.125, 0.125], ["Ba", "8b", 0.125, 0.125, 0.625], ["Ba", "16g", 0.125, 0.125, 0.3726], ["In", "32h", 0.0868, 0.3043, 0.2498], ["In", "32h", 0.1245, 0.2613, 0.7507], ["Se", "32h", 0.001, 0.25, 0.3372], ["Se", "32h", 0.0014, 0.2504, 0.6633], ["Se", "32h", 0.0043, 0.0927, 0.2488], ["Se", "32h", 0.0166, 0.0853, 0.7512]], "relaxed_in": "r²SCAN+rVV10", "starting_structure": "a calculated one from the Materials Project", "slab": {"atoms": 112, "thickness_A": 22.5, "surface_cell": {"a": 13.27, "b": 13.27, "gamma": 118.2}}}, "ground_state": {"method": "r²SCAN+rVV10", "program": "dft", "energy_above_hull_meV_per_atom": 0, "magnetic_order": "none"}, "notes_on_the_results": {"notes": ["As cut, the slab has an electric field inside, from a polar cut or from charge that passes between its sides, and it wasn't relaxed. Another termination of this face needn't have one. Such a field tilts a slab's levels, and makes its energy depend on its thickness. So its figures are unreliable, and none is given as a value."], "on_the_method": {"known_error": "None applies, since it gives no value."}}, "run_times": {"this_property": ["The learned potential PET-OMat, first guess at the structure, which DFT may not use (56 atoms): 7 s on 4 vCPUs (AMD EPYC).", "The learned potential PET-OMat, screening and relaxations of candidate slabs, 4 runs: from 96 s (at most 128 atoms, 1 face) to 7.9 min (at most 128 atoms, 9 faces) on 16 vCPUs, summing to 19 min.", "r²SCAN+rVV10 single point, 22 runs: from 8 s (56 atoms, 1 k-point, cell with vacuum) to 21 min (112 atoms, 25 k-points, cell with vacuum) on 16 vCPUs, summing to 77 min.", "r²SCAN+rVV10 single point (168 atoms, 16 k-points, cell with vacuum): 18 min on 32 vCPUs (Intel Xeon).", "r²SCAN+rVV10 single point (56 atoms, 12 k-points): 76 s on 4 vCPUs (Intel Xeon 6975P-C).", "r²SCAN+rVV10 single point (56 atoms, 4 k-points, cell with vacuum): 4 s on one H100 GPU.", "r²SCAN+rVV10 relaxation in a fixed cell, 7 runs (cell with vacuum): from 60 s (112 atoms, 4 k-points, 2 steps) to 10 min (112 atoms, 4 k-points, 7 steps) on 16 vCPUs, summing to 22 min.", "r²SCAN+rVV10 relaxation in a fixed cell (56 atoms, 4 k-points, cell with vacuum, 5 steps): 5 s on one H100 GPU.", "r²SCAN+rVV10 single point with band energies, 6 runs: from 14 s (56 atoms, 4 k-points, bands at 1 k-point) to 21 min (168 atoms, 4 k-points, bands at 12 k-points, cell with vacuum) on 16 vCPUs, summing to 63 min.", "HSE06 single point (56 atoms, 3 k-points): 23 s on 32 vCPUs (AMD EPYC).", "HSE06 single point, 4 runs (1 k-point, cell with vacuum): from 35 s (56 atoms) to 2.1 min (112 atoms) on 16 vCPUs (AMD EPYC), summing to 3.9 min.", "Together these used 59 vCPU-hours and 9 s of an H100.", "These runs were for 6 cuts of its faces together."]}}